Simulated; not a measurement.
{"formula": "SnGeTe2", "space_group": "Pm", "property": "band gap's change with temperature", "method": {"name": "the non-adiabatic theory of Allen, Heine and Cardona, with r²SCAN's electrons and harmonic phonons from displaced atoms in a supercell", "program": "VASP 6.6.1, with our DFT code for the Born charges, the electronic permittivity and the expansion's effect on the gap; UPET 0.3.1 for the learned potentials; phonopy 4.13.0 to test the phonons; and our own scripts for the force constants, the longest polar waves, Fröhlich's estimate and the expansion", "known_error": "In our tests on tetrahedral group IV, III–V and II–VI semiconductors, 12 slopes near 300 K were typically 12% off measurement, mostly too gentle, and 15 zero-point shifts 40% off (most against the values in Miglio et al., arXiv:2011.12765), mostly too large in size, but other crystals may err far more: in LiH the method missed nearly all of the gap's measured fall from 0 to 300 K."}, "notes": ["The phonons were calculated in one supercell, of 48 atoms and with one wave vector for its electrons, and interpolated to a mesh of 26×28×20, with a correction for longer polar waves.", "The thermal expansion is by the quasi-harmonic approximation to first order, in the learned potential PET-OMAD, on a structure that the potential relaxed and DFT didn't. Its strains are put on the cell that is given, and DFT gives their effect on the gap.", "The interpolation has the atoms' dipoles but not their quadrupoles, which overstates the piezoelectric coupling to sound, and can steepen the gap's fall by a few hundredths of a meV/K.", "With Te, spin–orbit coupling can change an edge and its shift.", "Each shift, and each change of the cell, is from the static crystal, whose atoms are at rest. A band edge's shift is positive upward in energy. The edges' wave vectors are the ground state's, and a real or warm crystal may order its valleys otherwise. Excitons, spin–orbit coupling and the phonons' anharmonicity are left out.", "The vibrations are calculated without rVV10, in the cell that was relaxed with it.", "The real gap of some compounds of divalent Sn widens with warming. If this is such a crystal, even the slope's sign may be wrong. After our tests, and with our DFT code, this method gave PbTe +0.03 meV/K in all and −0.08 at a fixed lattice, against a measured +0.3 to +0.5 (quoted in arXiv:1809.02643).", "Fröhlich's binding, αħω, is what the field of the polar phonons alone would give a carrier at its band edge, and is only for comparison. Its mass is the square of the mean of √m over directions and over the edge's bands, a polar phonon's energy from the edge.", "A band edge's k is in the reciprocal vectors of the cell that is given.", "The remaining notes are on the crystal's structure and ground state.", "With spin–orbit coupling a gap in r²SCAN+rVV10 is usually too narrow, so it needn't be nearer the real one than the gap without."], "caution": "Some of these results are doubtful; see the notes after them.", "structure": {"cell": {"a": 4.478, "b": 4.32, "c": 6.234, "beta": 92.43}, "sites": [["Sn", "1a", 0, 0, 0], ["Ge", "1b", 0.4589, 0.5, 0.5198], ["Te", "1a", 0.0429, 0, 0.4858], ["Te", "1b", 0.5253, 0.5, 0.9706]], "relaxed_in": "r²SCAN+rVV10", "starting_structure": "an ordered model of a disordered alloy, made by putting other elements into a structure from the Materials Project or the Crystallography Open Database and relaxing it with the learned potential PET-OMat"}, "values": {"slope_at_300_K_meV_per_K": null, "zero_point_shift_meV": null, "shift_at_300_K_meV": null}, "ground_state": {"method": "r²SCAN+rVV10", "program": "our DFT code", "energy_above_hull_meV_per_atom": 34, "band_gap_eV": 0.14, "band_gap_with_spin_orbit_eV": 0.0, "magnetic_order": "none"}, "notes_on_the_results": {"notes": ["No value is given.", "In VASP's runs for the vibrations its gap is only 0.19 eV, which is under the 0.2 eV from which we trust the theory.", "Halving that mesh moves the shifts at 0 and 300 K by 6 and 51 meV, and the slope by 0.19 meV/K, which is too much to trust them.", "The run's numbers follow all the same, and may be far off.", "At a fixed lattice, zero-point motion moves the valence edge (at the zone-boundary point k = (0, 0.5, 0.5)) by −11 meV and the conduction edge (at the zone-boundary point k = (0, 0.5, 0.5)) by −14, and so the gap by −3.", "At 300 K these are −157, −82 and +75 meV.", "For comparison, the long-range field of polar phonons alone would bind a hole by 3 meV (α = 0.28, with ⟨√m⟩² = 0.1 electron masses), and an electron by 4 meV (α = 0.36, with ⟨√m⟩² = 0.16 electron masses).", "That is Fröhlich's αħω, with ε∞ = 36.7, ε₀ = 393.0 and a mean polar phonon of 11 meV.", "The phonons' mean energy is 11 meV.", "The atoms' root mean square displacements along one axis at 0 and 300 K are, in pm: Ge 5.6 and 18.8; Sn 5.0 and 16.9; Te 4.7 and 16.4.", "The expansion changes the volume by +0.15% at 0 K and +0.61% at 300 K, by which temperature it has changed a by −0.24%, b by +0.67% and c by +0.12%.", "That would move the gap by +8 meV at 0 K and +29 meV at 300 K, with a slope of +0.085 meV/K.", "A second learned potential, PET-MAD, gives its own expansion, likewise of a structure that it relaxed, which moves the gap by +14 meV at 0 K and +67 meV at 300 K, with a slope of +0.230 meV/K.", "The two potentials differ too much for either to be trusted.", "At a fixed lattice, the gap changes by +0.271 meV/K near 300 K.", "With that expansion, which is itself unsure, the gap's shifts at 0 and 300 K would be +5 and +104 meV, with a slope of +0.357 meV/K.", "None of these shifts is settled.", "The gap is narrower than any on which the supercell's one wave vector has been tested, so that may screen the vibrations wrongly.", "A few long sound waves come out imaginary or next to zero from the interpolation, and the imaginary ones are left out.", "Ge moves so far that anharmonicity, which is left out, probably matters at 300 K.", "In VASP's runs for the vibrations, the gap between the wave vectors of the ground state's edges is 0.19 eV before any shift.", "The remaining notes are on the crystal's structure and ground state.", "In r²SCAN+rVV10, a gap as narrow as this crystal's is often half the real one, or less."]}, "run_times": {"this_property": ["Our DFT code, r²SCAN single point (4 atoms, 336 k-points): 12 s on 4 vCPUs (AMD EPYC).", "Our DFT code, r²SCAN DFPT permittivity and Born charges with their ground state (4 atoms, 336 k-points, 1,560-point k-mesh for the density and further k-points of its own for the field's response): 3.2 min on 16 vCPUs (AMD EPYC).", "The learned potential PET-OMAD, relaxation, and quasi-harmonic phonons in supercells (4-atom unit cell): 1.7 min on 4 vCPUs (Intel Xeon).", "Our DFT code, r²SCAN+rVV10 single point, 7 runs (4 atoms, 336 k-points): 13 to 16 s each on 4 vCPUs (AMD EPYC), summing to 98 s.", "Our DFT code, r²SCAN+rVV10 single point with band energies, 7 runs (4 atoms, 200 k-points): from 7 s (bands at 261 k-points) to 9 s (bands at 262 k-points) on 16 vCPUs, summing to 60 s.", "Our DFT code, r²SCAN+rVV10 single point with band energies, 3 runs (4 atoms, 200 k-points): from 10 s to 10 s (both of those: bands at 15 k-points) on 4 vCPUs (AMD EPYC), summing to 30 s.", "The learned potential PET-MAD, relaxation, and quasi-harmonic phonons in supercells (4-atom unit cell): 91 s on 4 vCPUs (Intel Xeon)."]}}